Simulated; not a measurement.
{"formula": "Sr3GeS4", "space_group": "Pmn2_1", "property": "phonon spectrum", "method": {"name": "harmonic phonons by finite displacements in r²SCAN+rVV10", "program": "Our DFT code for the forces and phonopy 4.13 for the interpolation, with our own scripts for the force constants and sums", "known_error": "In our tests of r²SCAN, 11 of 136 crystals with a measured structure had an imaginary mode, and in 7 crystals whose lowest mode was at 20i to 73i cm⁻¹, VASP's lay within 9 cm⁻¹ of it."}, "notes": ["The force constants are from frozen waves at 8 distinct wavevectors, on a superlattice that is at least 11 Å across.", "The LO–TO splitting is from Born charges and ε∞ found by perturbation theory in our DFT code with r²SCAN.", "The optical frequencies at Γ are without the shift of the longitudinal modes.", "The zone's boundary is listed only where a wave doubles the cell.", "The dispersion's lines are in the reciprocal axes of the conventional cell, and run from Γ up to the wave that doubles the primitive cell. A point with * is interpolated, which is least sure for the lowest branches, and can make a real mode imaginary. At ζ = 0 the longitudinal modes have their shift for that direction.", "A negative frequency is an imaginary one.", "Wavevectors q are in the reciprocal axes of the conventional cell.", "The remaining notes are on the crystal's structure and ground state.", "The gap in r²SCAN+rVV10 is typically 20 to 30% too narrow, by our tests."], "caution": "Some of these results are doubtful; see the notes after them.", "structure": {"cell": {"a": 11.847, "b": 5.963, "c": 5.966}, "sites": [["Sr", "2a", 0, 0.2444, 0], ["Sr", "4b", 0.2499, 0.249, 0.4967], ["Ge", "2a", 0, 0.7767, 0.4672], ["S", "2a", 0, 0.1764, 0.4975], ["S", "2a", 0, 0.7471, 0.068], ["S", "4b", 0.2487, 0.7496, 0.4949]], "relaxed_in": "r²SCAN+rVV10", "starting_structure": "a calculated one from the Alexandria database"}, "values": {"has_imaginary_modes": true, "most_imaginary_frequency_cm-1": -40, "most_imaginary_at": "q = (0, 1/2, 0)", "highest_frequency_cm-1": 313, "optical_frequencies_at_gamma_cm-1": [15, 17, 53, 58, 59, 59, 76, 78, 79, 82, 82, 95, 104, 104, 113, 115, 122, 123, 130, 132, 133, 164, 164, 175, 204, 204, 207, 208, 211, 211, 216, 218, 224, 225, 228, 229, 230, 237, 238, 239, 239, 241, 256, 271, 271], "highest_longitudinal_frequency_at_gamma_cm-1": 313, "frequencies_at_zone_boundary_cm-1": {"q = (0, 1/2, 0)": [-40, -26, 43, 47, 62, 72, 75, 83, 89, 91, 95, 101, 104, 107, 108, 113, 115, 117, 132, 138, 142, 142, 143, 152, 166, 168, 179, 188, 204, 204, 207, 208, 217, 218, 218, 220, 227, 227, 234, 234, 244, 248, 250, 256, 258, 260, 293, 302], "q = (0, 1/2, 1/2)": [-39, -39, 79, 79, 85, 85, 95, 95, 99, 99, 101, 101, 110, 110, 110, 110, 129, 129, 151, 151, 158, 158, 166, 166, 180, 180, 183, 183, 195, 195, 203, 203, 204, 204, 208, 208, 228, 228, 243, 243, 258, 258, 260, 260, 273, 273, 300, 300], "q = (0, 0, 1/2)": [-35, -35, 51, 51, 60, 60, 84, 84, 91, 91, 92, 92, 110, 110, 111, 111, 113, 113, 134, 134, 142, 142, 149, 149, 167, 167, 183, 183, 204, 204, 207, 207, 217, 217, 220, 220, 230, 230, 232, 232, 244, 244, 255, 255, 258, 258, 299, 299], "q = (1/2, 1/2, 1/2)": [-9, -9, 83, 83, 93, 93, 95, 95, 97, 97, 99, 99, 110, 110, 111, 111, 139, 139, 143, 143, 153, 153, 168, 168, 170, 170, 192, 192, 195, 195, 203, 203, 203, 203, 214, 214, 219, 219, 249, 249, 253, 253, 261, 261, 275, 275, 300, 300], "q = (1/2, 1/2, 0)": [22, 22, 55, 55, 75, 75, 81, 81, 89, 89, 98, 98, 107, 107, 107, 107, 116, 116, 136, 136, 144, 144, 146, 146, 158, 158, 191, 191, 204, 204, 211, 211, 214, 214, 220, 220, 222, 222, 236, 236, 243, 243, 258, 258, 261, 261, 298, 298], "q = (1/2, 0, 1/2)": [23, 23, 55, 55, 77, 77, 80, 80, 86, 86, 99, 99, 106, 106, 108, 108, 114, 114, 139, 139, 142, 142, 146, 146, 156, 156, 190, 190, 205, 205, 210, 210, 212, 212, 220, 220, 224, 224, 238, 238, 242, 242, 255, 255, 260, 260, 299, 299], "q = (1/2, 0, 0)": [27, 27, 32, 32, 58, 58, 71, 71, 73, 73, 82, 82, 87, 87, 97, 97, 105, 105, 122, 122, 123, 123, 130, 130, 168, 168, 203, 203, 208, 208, 210, 210, 215, 215, 218, 218, 228, 228, 229, 229, 239, 239, 242, 242, 270, 270, 274, 274]}, "dispersion_cm-1": {"(ζ, 0, 0)": {"ζ = 0": [0, 0, 0, 17, 53, 53, 59, 59, 76, 78, 79, 82, 82, 84, 95, 104, 105, 114, 115, 122, 123, 131, 133, 133, 164, 175, 204, 205, 206, 207, 210, 211, 211, 218, 222, 224, 225, 228, 229, 233, 237, 239, 239, 241, 256, 271, 271, 283], "ζ = 1/4*": [14, 15, 36, 37, 44, 49, 65, 65, 76, 76, 80, 82, 85, 88, 97, 100, 102, 116, 116, 120, 123, 129, 129, 132, 166, 172, 203, 204, 207, 208, 210, 211, 212, 218, 220, 221, 226, 226, 230, 231, 239, 239, 240, 241, 262, 271, 271, 281], "ζ = 1/2": [27, 27, 32, 32, 58, 58, 71, 71, 73, 73, 82, 82, 87, 87, 97, 97, 105, 105, 122, 122, 123, 123, 130, 130, 168, 168, 203, 203, 208, 208, 210, 210, 215, 215, 218, 218, 228, 228, 229, 229, 239, 239, 242, 242, 270, 270, 274, 274]}, "(0, ζ, 0)": {"ζ = 0": [0, 0, 0, 15, 17, 53, 58, 59, 59, 76, 79, 79, 82, 82, 95, 104, 109, 113, 115, 122, 123, 130, 133, 134, 164, 164, 175, 205, 207, 207, 207, 211, 216, 218, 223, 225, 225, 228, 229, 230, 237, 238, 239, 240, 256, 263, 271, 313], "ζ = 1/4*": [-33, -19, 28, 30, 61, 66, 68, 76, 78, 79, 89, 93, 95, 104, 106, 106, 109, 109, 120, 122, 134, 135, 139, 146, 164, 166, 178, 194, 204, 206, 210, 212, 213, 214, 219, 224, 225, 226, 231, 235, 240, 241, 242, 252, 260, 263, 282, 308], "ζ = 1/2": [-40, -26, 43, 47, 62, 72, 75, 83, 89, 91, 95, 101, 104, 107, 108, 113, 115, 117, 132, 138, 142, 142, 143, 152, 166, 168, 179, 188, 204, 204, 207, 208, 217, 218, 218, 220, 227, 227, 234, 234, 244, 248, 250, 256, 258, 260, 293, 302]}, "(0, 0, ζ)": {"ζ = 0": [0, 0, 0, 15, 17, 53, 58, 59, 59, 77, 78, 79, 82, 82, 95, 105, 107, 113, 115, 123, 125, 130, 133, 133, 164, 164, 175, 204, 207, 207, 207, 211, 216, 218, 223, 224, 225, 228, 229, 230, 238, 239, 239, 241, 256, 262, 271, 313], "ζ = 1/4*": [-32, -27, 29, 36, 59, 69, 70, 71, 77, 81, 85, 92, 96, 99, 107, 107, 110, 112, 121, 123, 129, 138, 140, 144, 165, 166, 179, 193, 205, 206, 208, 211, 214, 216, 219, 223, 228, 229, 230, 230, 241, 242, 243, 252, 259, 262, 283, 308], "ζ = 5/12*": [-36, -33, 45, 52, 55, 65, 81, 84, 85, 90, 92, 95, 106, 108, 108, 114, 115, 115, 128, 134, 134, 145, 147, 150, 166, 168, 183, 185, 204, 205, 206, 209, 216, 218, 218, 221, 230, 230, 231, 233, 243, 244, 251, 256, 258, 260, 295, 302], "ζ = 1/2": [-35, -35, 51, 51, 60, 60, 84, 84, 91, 91, 92, 92, 110, 110, 111, 111, 113, 113, 134, 134, 142, 142, 149, 149, 167, 167, 183, 183, 204, 204, 207, 207, 217, 217, 220, 220, 230, 230, 232, 232, 244, 244, 255, 255, 258, 258, 299, 299]}}, "density_of_states": {"bin_width_cm-1": 20, "percent_of_modes": [1, 1, 3, 7, 11, 11, 8, 6, 4, 5, 15, 8, 9, 5, 3, 1], "percent_imaginary": 2.5}, "mean_frequency_cm-1": null, "zero_point_energy_meV_per_atom": null, "vibrational_entropy_J_per_K_mol_atoms": null, "isochoric_heat_capacity_J_per_K_mol_atoms": null}, "ground_state": {"method": "r²SCAN+rVV10", "program": "our DFT code", "energy_above_hull_meV_per_atom": 56, "magnetic_order": "none"}, "notes_on_the_results": {"notes": ["There are imaginary modes at 4 of the 8 wavevectors that were calculated. The lowest calculated mode is 40i cm⁻¹ at q = (0, 1/2, 0). It has 68% of its kinetic energy on Ge, 20% on S and 12% on Sr, and moves the atoms mostly along a. Ge moves furthest. So the crystal would distort at 0 K, unless zero-point motion prevents it. Heat can make such a structure stable, which harmonic phonons can't show.", "The sums over the modes don't count as values, since they need every mode to be real. With every imaginary mode, which is 2.5% of all, taken as a real one of the same size, the sums over the zone give a mean frequency of 162 cm⁻¹, a zero-point energy of 30.1 meV per atom, and at 298 K an entropy of 35.6 and a heat capacity of 23.5 J/(K·mol of atoms)."]}, "run_times": {"this_property": ["Our DFT code, r²SCAN+rVV10 single point (16 atoms, 64 k-points): 44 s on 4 vCPUs (AMD EPYC).", "Our DFT code, r²SCAN+rVV10 single point, 118 runs: from 13 s (16 atoms, 64 k-points) to 46 s (32 atoms, 32 k-points) on 16 vCPUs, summing to 51 min.", "Our DFT code, r²SCAN DFPT permittivity and Born charges with their ground state (16 atoms, 48 k-points, further k-points of its own for the field's response): 51 s on 16 vCPUs (AMD EPYC).", "phonopy, phonon spectrum and thermal properties from given force constants (16 atoms): 3 s on 4 vCPUs (AMD EPYC).", "phonopy, phonon density of states from given force constants (16 atoms): 2 s on 4 vCPUs (AMD EPYC).", "phonopy, phonon dispersion from given force constants (16 atoms): 1 s on 4 vCPUs (AMD EPYC).", "Together these used 14 vCPU-hours."]}}